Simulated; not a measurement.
{"formula": "Mn2Ga2Ge", "space_group": "C2/m", "property": "magnetocrystalline anisotropy and orbital moments", "method": {"name": "r²SCAN with spin–orbit coupling, in the projected form, by second variation, summed by tetrahedra", "program": "dft", "known_error": "On 20 ferromagnetic metals in our tests, given their measured structures and orders, it had the measured easy direction for 16 and the anisotropy constant within a factor of two for 10, but another order can reverse its sign. r²SCAN has no unique form for spins that can tilt. On 60 random magnets with small cells, in the DFT code but with smearing, older PAW data and coarser k-meshes, the spin–orbit part in its multicollinear form, which we trust less, differed from the projected form's by a median of 21%, and had the other sign for 6. In the projected form, second variation came within 10% of self-consistent runs for 56 of the 58 of those that had both."}, "notes": ["The remaining notes are on the crystal's structure and ground state.", "r²SCAN can give a metal moments that are too large, or that the real one lacks, and can choose the wrong order.", "r²SCAN's large moments on Mn made several metals' volumes over 5% too large in our tests."], "caution": "Some of these results are doubtful; see the notes after them.", "values": {"anisotropy_constant_MJ_per_m3": 0.35, "anisotropy_energy_meV_per_magnetic_atom": 0.086, "easy_axis": "[0.02 0 1]", "hard_axis": "[1 0 0.05]", "direction_is_clear_of_the_k_point_error": true, "orbital_moments_μB": {"spins along [0.02 0 1]": {"Mn": 0.019}, "spins along b": {"Mn": 0.013}}}, "structure": {"cell": {"a": 7.674, "b": 4.015, "c": 5.104, "beta": 93.61}, "sites": [["Mn", "4i", 0.3342, 0, 0.1249], ["Ga", "4i", 0.3397, 0, 0.624], ["Ge", "2a", 0, 0, 0]], "relaxed_in": "r²SCAN", "starting_structure": "a calculated one from the Alexandria database"}, "ground_state": {"method": "r²SCAN", "program": "dft", "energy_above_hull_meV_per_atom": 97, "magnetic_order": "antiferromagnetic"}, "notes_on_the_results": {"notes": ["In the calculated order, spins are parallel out to 2.67 Å, and opposed in all of the Mn–Mn pairs at 2.92 Å and in none at 4.02 Å. The real crystal's pattern can be another.", "Spin–orbit coupling is added to the collinear state by second variation. In r²SCAN the spin moments within atomic spheres are Mn ±3.06 μB.", "The easiest direction is [0.02 0 1]. Spins along b cost 0.086 meV per magnetic atom more, and along [1 0 0.05], the hardest, 0.186. The barrier between the first two is K = 0.353 MJ/m³, to within about 0.007 from the k-points and how they are summed.", "In meV per magnetic atom, the energy along b less that along [0.02 0 1] is made of +0.137 from spin–orbit coupling in second variation with smearing, −0.001 from removing the smearing and −0.050 from the dipolar fields between the atoms (without a sample's shape). Half the change in each element's spin–orbit energy is Mn +0.106, Ga +0.024, Ge +0.006. That splits what two elements cause together equally between them, and would add up to the first part if second order were exact.", "Orbital moments are means over a site's atoms, projected on orthogonalised (Löwdin) atomic orbitals, in second variation, and positive where parallel to the atom's spin.", "The dipolar part is summed over the spin density of the run without spin–orbit coupling. It leaves out each atom's field on itself, taking an atom to be all the points that lie nearest to it. With touching spheres as the atoms, it would be −0.049 meV per magnetic atom, in place of −0.050.", "In its projected form, r²SCAN sees the spin density only along the direction that is being tested, so a tilt of the spins away from that direction has no exchange field.", "The finest k-mesh has 2,160 points. The directions' energies are summed on it by tetrahedra, which have no smearing but converge more slowly with the k-mesh. The density, the spin and orbital moments and the elements' shares have a Gaussian smearing of 0.1 eV. The PAW data and the cutoff, of 528 eV, are the defaults of the DFT code.", "The anisotropy is for 0 K, and includes the dipolar energy. We haven't tested the orbital moments against measurements. The anisotropy belongs to the distorted crystal, and can be quite different in space group P-3m1, with which the relaxation began.", "The remaining notes are on the crystal's structure and ground state.", "The crystal's relaxation began in space group P-3m1 with 5 atoms in the primitive cell, and didn't keep that symmetry.", "Against the structure on which the magnetic orders were first compared, the lowest one's relaxation strains the crystal by up to 7.8% and shifts atoms by up to 0.06 Å."]}, "run_times": {"this_property": ["r²SCAN single point (10 atoms, 270 k-points, spin-polarised): 11 s on 8 vCPUs (Intel Xeon).", "NumPy and SciPy, dipolar sum over the spin density: 2 s on 8 vCPUs (Intel Xeon).", "r²SCAN single point with force-theorem magnetic anisotropy, continued from the converged state (10 atoms, 270 k-points, 2,160-point k-mesh for the non-self-consistent bands, spin-polarised): 2.9 min on 8 vCPUs (Intel Xeon).", "Together these used 25 vCPU-minutes."]}}